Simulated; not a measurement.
{"formula": "BaZn2V2O8", "space_group": "R-3", "property": "orbital make-up of the electronic states", "method": {"name": "r²SCAN, with Löwdin's projections of the states", "program": "our DFT code", "known_error": "In our tests on 61 crystals, our DFT code and VASP agreed within 0.05 eV on a centre and 1 point on a share nine times in ten, but another choice of orbitals often changes a share by 10 to 60% of itself, and typically moves a centre by 0.1 eV, or by 0.3 for an early metal's d and 0.7 for a metal's p."}, "notes": ["Our DFT code projects the states on free atoms' orbitals, made orthogonal by Löwdin's method, and our own script averages over energy, so counts and shares are approximate.", "A shell's centre is the mean energy of the middle 80% of its filled states, over all its element's atoms, and its marks are the means around their 10% and 90% points. Its count includes its share of the bonds, so a formally empty shell has one too.", "What a shell has below the lowest energy that is counted, as in the 2s bands of N, O and F, is left out, so its count can be short.", "In our tests against measurement (in arXiv:1505.05245 and arXiv:2007.11150), r²SCAN put the d states of Zn and Cd 1.6 to 3.2 eV too high.", "Energies are from the valence-band top, and states are counted down to −12 eV, or −17 for Ba 5p and Zn 3d. A shell may have gaps between its marks, so its centre is a mean and needn't be a level. Weight in a distant band can pull a mark far out, and the centre too.", "The shares of the highest filled and the lowest empty state are means over any states that are degenerate with them. Those within 0.3 eV can differ, since a flatter band nearby can outweigh that state.", "The rest of the states lies in shells that aren't named, such as most elements' outer s, or in no orbital, as between the atoms. Most metals' empty p shells aren't projected on, so their neighbours' counts and shares take in part of that weight.", "The empty d shell of Ba is projected on for the shares, and not for the counts.", "The d shell of Ba is wide enough to take in part of the neighbours' states, so its weight in the filled states can be too high.", "These states are calculated without spin–orbit coupling, which would split Ba 5p.", "The remaining notes are on the crystal's structure and ground state.", "In our tests on thirteen oxides of pentavalent V, the gap in r²SCAN was from 13% narrower than the measured one to 30% wider, and more often wider."], "values": {"filled_shells": {"Ba 5p": {"electrons_per_atom": 5.9, "centre_eV": -10.61, "lower_mark_eV": -10.7, "upper_mark_eV": -10.2}, "Zn 3d": {"electrons_per_atom": 9.9, "centre_eV": -4.28, "lower_mark_eV": -5.2, "upper_mark_eV": -2.0}, "V 3d": {"electrons_per_atom": 3.0, "centre_eV": -3.22, "lower_mark_eV": -5.0, "upper_mark_eV": -1.7}, "O 2p": {"electrons_per_atom": 5.0, "centre_eV": -2.4, "lower_mark_eV": -4.9, "upper_mark_eV": -0.7}}, "shares_within_0.3_eV_of_the_valence_band_top_percent": {"O 2p": 82, "Zn 3d": 16, "V 3d": 1, "the rest": 1}, "shares_within_0.3_eV_of_the_conduction_band_bottom_percent": {"V 3d": 70, "O 2p": 20, "Ba 5d": 1, "the rest": 9}, "shares_of_the_highest_filled_state_percent": {"O 2p": 83, "Zn 3d": 16, "the rest": 1}, "shares_of_the_lowest_empty_state_percent": {"V 3d": 70, "O 2p": 17, "Ba 5d": 1, "Zn 3d": 1, "the rest": 13}}, "structure": {"cell": {"a": 5.072, "c": 22.479}, "sites": [["Ba", "3a", 0, 0, 0], ["Zn", "6c", 0, 0, 0.1724], ["V", "6c", 0, 0, 0.4236], ["O", "6c", 0, 0, 0.3498], ["O", "18f", 0.0006, 0.3482, 0.7799]], "relaxed_in": "r²SCAN", "starting_structure": "a calculated one from the Open Quantum Materials Database"}, "ground_state": {"method": "r²SCAN", "program": "our DFT code", "energy_above_hull_meV_per_atom": 0, "magnetic_order": "none"}, "notes_on_the_results": {"notes": ["The highest energy at which Ba 5p holds most of the states is −10.42 eV, and the next band begins 4.85 eV above that."]}, "run_times": {"this_property": ["Our DFT code, r²SCAN single point with density of states, 2 runs (13 atoms, 6×6×6 k-mesh, 13×13×13 k-mesh for the density of states): 22 to 24 s each on 16 vCPUs (AMD EPYC).", "Of these, the runs added for the analysis of the shells (methods run: r²SCAN) used 6.4 vCPU-minutes.", "Of these, the runs added for the analysis of the band edges (methods run: r²SCAN) used 5.9 vCPU-minutes.", "A calculation may also rest on runs that weren't added for it."]}}